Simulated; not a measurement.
{"formula": "Sc12HfAl3", "space_group": "P4/mmm", "property": "relaxed structure and formation energy", "method": {"name": "r²SCAN", "program": "dft", "known_error": "On alloys and other crystals with few anions or none in our tests, it missed measured formation enthalpies by 0.05 eV per atom and volumes by 1.5% on average. Its competing phases and elements may have used any of our builds. Put on one zero, their energies agreed within 0.13 meV per atom in nine of ten, but about one magnetic run in fifty ended in another state."}, "notes": ["A learned potential took the relaxation's first steps, and DFT finished it. No distortion of lower symmetry was looked for, except any that an order of spins or orbitals brings, so the crystal may be unstable against one.", "The values with spin–orbit coupling rest on a further run, with no atom moved and the spins started along c. All the others leave it out.", "The hull is built from a list of measured and predicted phases of these elements, in the same method. Most of those were relaxed by a learned potential and then loosely by DFT, which in a few left the potential's cell as it was.", "In our tests the cohesive energies of 22 transition metals missed by 0.4 eV per atom on average, and a compound carries its elements' errors in proportion.", "The states at the Fermi level are averaged over about 0.1 eV.", "A label such as Sc1 counts that element's sites, in the structure's order.", "The formation energy is relative to hcp Sc (ferromagnetic in r²SCAN, unlike the real metal; the moments lower that metal by about 40 meV per Sc atom), hcp Hf and fcc Al.", "Our list of phases has no other structure of this formula, so none was compared.", "r²SCAN can give a metal moments that are too large, or that the real one lacks, and can choose the wrong order."], "structure": {"cell": {"a": 4.473, "c": 17.949}, "sites": [["Sc", "1a", 0, 0, 0], ["Sc", "1b", 0, 0, 0.5], ["Sc", "2g", 0, 0, 0.2571], ["Sc", "4i", 0, 0.5, 0.1293], ["Sc", "4i", 0, 0.5, 0.3758], ["Hf", "1c", 0.5, 0.5, 0], ["Al", "1d", 0.5, 0.5, 0.5], ["Al", "2h", 0.5, 0.5, 0.2547]], "relaxed_in": "r²SCAN", "before_relaxation": {"source": "a calculated one from the Alexandria database", "space_group": "P4/mmm", "cell": {"a": 4.44, "c": 17.938}, "sites": [["Sc", "1a", 0, 0, 0], ["Sc", "1b", 0, 0, 0.5], ["Sc", "2g", 0, 0, 0.2554], ["Sc", "4i", 0, 0.5, 0.1285], ["Sc", "4i", 0, 0.5, 0.3771], ["Hf", "1c", 0.5, 0.5, 0], ["Al", "1d", 0.5, 0.5, 0.5], ["Al", "2h", 0.5, 0.5, 0.2548]]}}, "values": {"formation_energy_eV_per_atom": -0.163, "energy_above_hull_meV_per_atom": 59, "cohesive_energy_eV_per_atom": 4.25, "band_gap_eV": 0.0, "states_at_fermi_level_per_eV_per_atom": 0.75, "unenhanced_sommerfeld_coefficient_mJ_per_K2_per_mol_of_atoms": 1.77, "density_g_per_cm3": 3.69, "volume_Å3_per_atom": 22.44, "magnetic_order": "ferrimagnetic", "kind_of_order_is_decided_in_this_method": true, "net_moment_μB_per_formula_unit": 2.93, "formation_energy_with_spin_orbit_eV_per_atom": -0.164, "band_gap_with_spin_orbit_eV": 0.0, "states_at_fermi_level_with_spin_orbit_per_eV_per_atom": 0.78, "dimensions_of_bonding": 3, "is_polar": false, "nearest_neighbours_Å": {"Sc–Sc": 3.09, "Sc–Al": 3.12, "Sc–Hf": 3.16}, "neighbours": {"Sc1": "4 Hf at 3.16 Å and 8 Sc at 3.22 Å [cuboctahedron]", "Sc2, Sc3 and Sc5": "8 Sc at 3.09 to 3.20 Å and 4 Al at 3.12 to 3.16 Å [cuboctahedron]", "Sc4": "8 Sc (4 at 3.16, 2 at 3.20 and 2 at 3.22 Å), 2 Al at 3.17 Å and 2 Hf at 3.22 Å [cuboctahedron]", "Hf": "12 Sc (4 at 3.16 and 8 at 3.22 Å) [cuboctahedron]", "Al1 and Al2": "12 Sc at 3.12 to 3.17 Å [cuboctahedron]"}, "lowest_mixture_of_other_formulas": [{"formula": "Sc3Al", "space_group": "P6_3/mmc", "share_of_atoms": 0.75, "formation_energy_eV_per_atom": -0.295, "structure_is_from": "the Materials Project"}, {"formula": "Sc", "share_of_atoms": 0.175}, {"formula": "ScHf5", "space_group": "P-62m", "share_of_atoms": 0.075, "formation_energy_eV_per_atom": -0.006, "structure_is_from": "the Materials Project"}], "energy_above_that_mixture_meV_per_atom": 59}, "run_times": {"relaxation_and_ground_state": ["The learned potential PET-MAD, first guess at the structure, which DFT may not use (16 atoms): 16 s on 4 vCPUs (Intel Xeon).", "r²SCAN single point, 2 runs (16 atoms): 19 s (243 k-points, light settings) and 52 s (32 k-points, spin-polarised) on 4 vCPUs (AMD EPYC).", "r²SCAN single point, 46 runs (16 atoms, spin-polarised): from 14 s to 76 s (both of those: 243 k-points, light settings) on 16 vCPUs (AMD EPYC), summing to 30 min.", "r²SCAN relaxation, 3 runs (16 atoms, spin-polarised): from 40 s (98 k-points, 6 steps) to 87 s (676 k-points, 4 steps) on 16 vCPUs (AMD EPYC), summing to 3.2 min.", "r²SCAN single point, 10 runs (spin-polarised, light settings): from 47 s (16 atoms, 243 k-points) to 18 min (32 atoms, 100 k-points) on 16 vCPUs (AMD EPYC), summing to 80 min.", "r²SCAN single point with band energies (16 atoms, 676 k-points, bands at 77 k-points, spin-polarised): 79 s on 16 vCPUs (AMD EPYC).", "r²SCAN single point with density of states (16 atoms, 50 k-points, 400-point k-mesh for the density of states, spin-polarised): 19 s on 16 vCPUs (AMD EPYC).", "r²SCAN+SOC single point with density of states (16 atoms, 50 k-points, 400-point k-mesh for the density of states): 86 s on 16 vCPUs (AMD EPYC).", "Together these used 31 vCPU-hours."]}}